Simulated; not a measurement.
{"formula": "La3PtGe2", "space_group": "Pnma", "property": "Bader charges", "method": {"name": "r²SCAN, with Bader's analysis of the density", "program": "our DFT code", "known_error": "In our tests on over 100 crystals, our DFT code's and VASP's mean charges of an element differed by 0.01 e in the median, and by about 0.3 e at most, in perchlorates, where our DFT code's match a calculation with all the electrons."}, "notes": ["Sites are numbered by element in the order of the structure's list, and are given only where an element's atoms differ by 0.05 e or more.", "A Bader charge is not an oxidation state: in a salt it's usually smaller, and in an alloy it also counts how the atoms share the space.", "Our own script averages the atoms' charges, and gives any maximum of the density on a bond between two like atoms of a non-metal or metalloid to those atoms.", "Electrons between the atoms, as in an electride, count as an atom's unless the density has a maximum there.", "The values leave out spin–orbit coupling."], "caution": "The crystal's structure or ground state is in some doubt; see the notes after the results.", "structure": {"cell": {"a": 12.168, "b": 4.466, "c": 12.141}, "sites": [["La", "4c", 0.0598, 0.25, 0.1296], ["La", "4c", 0.2178, 0.25, 0.8087], ["La", "4c", 0.3817, 0.25, 0.0553], ["Pt", "4c", 0.1256, 0.25, 0.3715], ["Ge", "4c", 0.307, 0.25, 0.4984], ["Ge", "4c", 0.4813, 0.25, 0.8088]], "relaxed_in": "r²SCAN", "starting_structure": "a calculated one from the Alexandria database"}, "values": {"mean_charges_e": {"La": 1.39, "Pt": -1.47, "Ge": -1.35}, "charges_of_unlike_sites_e": {"La1": 1.42, "La2": 1.36, "La3": 1.38, "Ge1": -1.54, "Ge2": -1.15}, "mean_basin_volumes_Å3": {"La": 25.4, "Pt": 26.6, "Ge": 31.1}}, "ground_state": {"method": "r²SCAN", "program": "our DFT code", "energy_above_hull_meV_per_atom": 27, "magnetic_order": "ferromagnetic", "kind_of_order_is_decided_in_this_method": false}, "notes_on_the_results": {"notes": ["The remaining notes are on the crystal's structure and ground state.", "The magnetic order is undecided, since a rougher run with opposed spins, which are slight within the atomic spheres, ended near or below parallel spins and wasn't followed up. DFT often gives a metal weak moments that the real one lacks, so this one's may not be real."]}, "run_times": {"this_property": ["Our DFT code, r²SCAN single point with Bader charges, 2 runs (24 atoms, 126 k-points, spin-polarised): 96 s to 4.5 min each on 16 vCPUs."]}}